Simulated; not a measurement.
{"formula": "Sr2Rh4Ge3Sb", "space_group": "P-4m2", "property": "optical response and colour of a metal", "method": {"name": "r²SCAN", "program": "dft", "known_error": "In our tests on 21 metals, its reflectance near 633 nm missed the measured one by 4 percentage points in the median, but by 19 to 28 in copper, TiN and AuAl₂, and in an earlier test by 38 in VN."}, "notes": ["The spectrum is that of independent particles, without local fields or spin–orbit coupling. The free electrons' damping isn't calculated, but taken as 0.1 eV. The transitions between bands are smeared by 0.1 eV, and their lifetimes, which would smooth peaks and dips, are left out.", "A reflectance is a flat surface's at normal incidence, and the colour is that of its mirror reflection in daylight. They and ε are means over polarisations. The film is free-standing and has that mean ε, and the sunlight is AM1.5G. The sphere is far smaller than the wavelength, and a value for a range is a mean over photon energy.", "The lowest plasmon is taken as the first energy at which ε₁ rises through zero with an ε₂ under 2, or under 5 if that zero is sharp. The strongest peak of energy loss can lie far higher. Over 8 eV ε₁ often grazes zero, so the plasmon can be many eV wide, and another zero could have counted. Its energy hasn't been tested against measurement."], "values": {"unscreened_plasma_energy_of_free_electrons_eV": 3.59, "least_unscreened_plasma_energy_over_polarisations_eV": 2.11, "polarisation_of_plasmon_and_onset": "across c", "lowest_plasmon_eV": 14.71, "interband_onset_eV": null, "reflectance_percent": {"450 nm": 42, "550 nm": 49, "633 nm": 60, "650 nm": 61}, "permittivity_at_633_nm": {"ε1": -7.2, "ε2": 11}, "interband_ε2": {"0.5 eV": 66, "0.75 eV": 47, "1 eV": 31, "1.25 eV": 30, "1.5 eV": 30, "2 eV": 11, "3 eV": 8.9, "5 eV": 6.1}, "plasmonic_quality_−ε1/ε2_at_633_nm": 0.63, "colour_CIELAB": {"L*": 77, "a*": 3, "b*": 9, "C*": 9}, "sunlight_absorbed_by_an_opaque_piece_percent": 40, "daylight_through_a_10_nm_film_percent": 38, "width_of_hyperbolic_range_eV": 0.0, "absorption_of_a_small_sphere_in_water_um2_per_um3": {"400 to 700 nm": 25, "700 to 1350 nm": 5.4}, "mean_interband_ε2_from_800_to_2500_nm": 39}, "structure": {"cell": {"a": 4.363, "c": 10.253}, "sites": [["Sr", "2g", 0, 0.5, 0.2451], ["Rh", "1a", 0, 0, 0], ["Rh", "1b", 0.5, 0.5, 0], ["Rh", "2g", 0, 0.5, 0.6342], ["Ge", "1c", 0.5, 0.5, 0.5], ["Ge", "2g", 0, 0.5, 0.8797], ["Sb", "1d", 0, 0, 0.5]], "relaxed_in": "r²SCAN", "starting_structure": "a calculated one from the Alexandria database"}, "ground_state": {"method": "r²SCAN", "program": "dft", "energy_above_hull_meV_per_atom": 88, "magnetic_order": "none"}, "notes_on_the_results": {"notes": ["The free electrons' plasma energy is 3.59 eV (4.1 across c and 2.1 along c). The plasmon is given for light polarised across c, where the crystal conducts best. That polarisation's ε₁ first rises through zero at 2.80 eV, but with an ε₂ of 8.1 that is too damped to count as a plasmon. The lowest zero that is sharp, or has little loss, is the plasmon at 14.71 eV.", "Up to 8 eV, the mean ε₂ of the transitions between bands has a local peak of 7.8 at 5.4 eV. For light polarised across c, the ε₂ of the transitions between bands is already over 1 at 0.3 eV, the lowest energy that is looked at, so no onset is given. A clear window, in which it stays under 1 just above the plasmon, is looked for only where the plasmon lies under 5 eV.", "At 633 nm, by axis, ε is −4.0 + 12i across c and −14 + 11i along c. Depending on the polarisation, it reflects 53% across c and 74% along c, a contrast of 21 points.", "Between 0.5 and 5 eV, a small sphere of it in water absorbs with its most prominent peak at 3.80 eV, where its cross-section for each volume is 50 μm² per μm³ and ε is −0.44 + 5.9i for the polarisation that absorbs most. The sphere's plasmon needs ε₁ near −3.5 and a small ε₂.", "From 0.3 eV, the lowest energy that is looked at, to 1.38 eV, ε₁ is negative for one polarisation and positive for another, and that is the widest of several such stretches. But to count as hyperbolic it has to be larger in size than ε₂ in both, and no such range is 0.05 eV wide. Within that stretch it comes nearest at 0.41 eV, where ε is −76 + 98i across c and 33 + 71i along c."]}, "run_times": {"this_property": ["r²SCAN single point with independent-particle optics (10 atoms, 294 k-points, 147-point k-mesh for the optics, 163 bands, k·p interpolation between the k-points): 2.4 min on 4 vCPUs (Intel Xeon)."]}}